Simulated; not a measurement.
{"material": "amorphous SiO₂/largely crystalline HfO₂ with an oxide layer of 50% Na and 50% Tc, at 10.9×10¹⁴ cations/cm²", "family": "thinner and thicker dipole layers between amorphous silica and largely crystalline hafnia", "design": {"dopant": "Na", "codopant": "Tc", "share": 50, "cations": 12}, "added_cations_1e14_per_cm2": {"Na": 5.44, "Tc": 5.44}, "method": "Learned potentials made this structure. NEP89 quenched the two films, and PET-MAD relaxed them, and then, with every mass set to 25 u, melted the middle of the stack at 5000 K, held it at 3200 K for 4.5 ps, cooled it to 1400 K in 9 ps and then to 100 K, and relaxed it. r²SCAN at 500 eV (PAW, Γ point, dipole correction) then relaxed it for up to 12 steps, towards 0.12 eV/Å. Atoms tagged 0 stayed where the potentials put them, and those tagged 2 moved as one body. The undoped stacks' and crystalline oxides' values were calculated beforehand in the DFT code, with the same PAW files. A threshold shift is the vacuum step of a blank, which is the same stack with a layer of HfO₂, less this stack's. In trials with Tc alone, at eight cations a cell, no chain of bonds joined the silica to the hafnia in 8 of 11 cells. The shift of such a cell is that of two separate faces with the oxide between them, and not of a bonded gate stack. The blank's layer has as many cations as this one. What HSE06 adds to the blank is taken from a blank with eight. No cell was tested for whether bonds still join the silica to the hafnia.", "check_against_measurements": "At this dose the method failed its check. With La, Al and Y, mean shifts from the blank were 0.37 V off, where predicting no shift gives 0.29, though the three came out in the measured order. From the stack with no layer, which wasn't the check's zero, they were 0.20 V off. The measured values were interpolated or scaled from other doses, and the other elements and quantities are unchecked at this one. No measured shift was compared for Na. No measured shift was compared for Tc.", "limits": "There is no silicon channel, gate metal or fixed charge, and the layer was put at the interface by hand. The potentials have no explicit long-range electrostatics. PET-MAD's energies favour large dipoles more than r²SCAN's do, so it probably exaggerates differences between layers. The slab's free faces can set its gap. The melt's height is fixed by an assumed volume for each oxide, which the added thickness mostly repeats.", "note": "This is one small glass. Its step scatters from glass to glass by 0.6 to 1.2 V, depending on the layer, so only the mean of many is a prediction. A state's shares are as the DFT code divides it among the atoms, and another division would give other shares.", "zero_of_the_shifts": "The blank only adds HfO₂ to HfO₂, which should shift nothing, yet its vacuum step lies 0.41 ± 0.05 V from that of the stack with no layer, for an unknown cause. So the zero of these shifts is unsure by about that much, and those from the blank were mostly more negative than the measured ones.", "r2SCAN": {"vacuum_step_hafnia_less_silica_eV": -1.546, "slab_gap_eV": 0.982, "highest_filled_state_shares": {"O": 0.94, "Si": 0.04, "Hf": 0.0, "Tc": 0.0, "Na": 0.01}, "lowest_empty_state_shares": {"O": 0.48, "Si": 0.0, "Hf": 0.02, "Tc": 0.49, "Na": 0.01}, "threshold_shift_V": 0.31, "largest_force_left_eV_per_angstrom": 1.019, "dopants": {"Na": {"effective_coordination_number": 3.97, "oxygen_bond_angstrom": 2.357, "share_of_its_oxygens_on_Si": 0.26, "share_of_its_oxygens_on_Hf": 0.39}, "Tc": {"effective_coordination_number": 3.92, "oxygen_bond_angstrom": 1.714, "share_of_its_oxygens_on_Si": 0.04, "share_of_its_oxygens_on_Hf": 0.33}}, "Si_O_Si_bridges": 46, "oxygens_on_one_Si": 4, "O_O_bonds": 0}, "structure_from_the_learned_potentials": {"cell_angstrom": [10.5, 10.5, 32.0], "elements": "O Si O O Si Si O O O O O Si O Si O Si O O Si O O O O Si Si O Si O Si O Si O O O Si Si O O Si O O O Si O Si O Si Si Si O O O Si Si O O O Si O O O O O O O Si O O O O O O O O O Hf Hf O O O O O O O O Hf O O O O O O O Hf O O O O O O Hf Hf O O O O Hf O Hf Hf O O O Hf Hf O O O O Hf O O O Hf O Hf O O O Hf Hf Hf O Hf O Hf O Hf Hf Hf Hf O O Hf O O O Tc Na O O O Tc O O Na O O O O Na Na Tc O O O O Na Tc O Tc O O O O O O Na O Tc", "tags": "100000110010011000101101101111001010101110010001001100001110001000001010212211122222122112221212211112211111122111121221112122222222221111221111111111111111111111111111111111111111", "positions_angstrom": [[8.403, 9.349, 9.569], [5.124, 1.172, 6.168], [5.323, 3.706, 8.506], [8.865, 1.651, 5.871], [7.66, 2.62, 6.39], [10.136, 1.412, 6.841], [8.175, 0.764, 15.988], [3.724, 0.681, 10.226], [8.237, 4.099, 6.137], [4.528, 6.225, 8.512], [1.473, 8.477, 12.719], [8.641, 9.618, 7.998], [7.549, 8.554, 5.146], [3.553, 1.265, 11.734], [3.113, 2.847, 11.86], [0.167, 6.698, 8.532], [8.772, 8.165, 7.296], [3.753, 8.69, 8.973], [2.907, 10.051, 9.372], [9.89, 0.076, 7.719], [9.418, 1.643, 10.268], [5.047, 1.218, 12.43], [0.75, 8.021, 7.736], [8.536, 7.078, 12.956], [10.252, 5.389, 11.047], [2.434, 0.303, 8.031], [7.232, 8.702, 10.504], [7.877, 7.846, 11.678], [2.205, 3.727, 10.828], [3.265, 4.472, 9.881], [5.025, 7.752, 8.556], [9.002, 6.321, 5.327], [6.26, 1.876, 10.231], [10.246, 2.674, 7.869], [1.303, 9.819, 11.936], [6.013, 2.256, 8.703], [10.323, 10.494, 12.094], [3.163, 4.462, 7.108], [10.227, 2.804, 9.514], [1.285, 4.921, 11.483], [6.258, 9.859, 11.06], [3.552, 1.296, 5.788], [1.809, 5.321, 6.806], [2.43, 0.424, 12.499], [9.44, 5.14, 6.356], [1.423, 5.681, 8.359], [2.34, 0.419, 6.422], [9.43, 1.373, 11.915], [8.935, 7.883, 5.687], [7.305, 10.165, 7.273], [1.685, 9.593, 10.323], [9.905, 2.558, 12.816], [4.047, 4.688, 8.5], [1.264, 8.144, 6.186], [5.156, 1.198, 7.806], [0.493, 4.634, 6.086], [6.247, 7.792, 9.598], [6.403, 0.895, 11.522], [1.298, 2.719, 9.964], [9.471, 5.82, 7.833], [0.996, 1.225, 6.016], [10.416, 8.448, 5.283], [9.342, 5.79, 12.294], [2.024, 6.709, 5.94], [6.22, 2.295, 5.678], [6.49, 9.203, 6.225], [7.465, 2.416, 7.994], [5.609, 8.139, 7.08], [10.429, 6.776, 10.129], [2.268, 9.375, 5.899], [9.678, 4.243, 10.058], [5.518, 10.246, 5.49], [4.393, 5.016, 26.804], [5.491, 6.493, 21.138], [6.877, 10.265, 25.036], [8.352, 3.266, 26.423], [9.295, 6.832, 22.743], [5.034, 8.533, 23.07], [3.025, 4.81, 22.58], [1.627, 3.262, 25.038], [4.395, 8.514, 26.801], [6.874, 3.266, 25.041], [9.599, 3.274, 24.836], [4.395, 1.515, 26.801], [0.107, 6.779, 21.094], [5.762, 5.016, 25.331], [4.352, 10.267, 24.844], [6.719, 4.767, 19.152], [3.185, 2.445, 20.86], [1.627, 6.762, 25.04], [1.953, 1.51, 26.851], [9.647, 1.517, 26.79], [0.146, 10.343, 21.191], [0.514, 5.013, 25.323], [7.548, 7.186, 17.998], [7.207, 8.516, 26.852], [1.952, 5.01, 26.853], [0.251, 1.512, 23.199], [9.62, 3.291, 18.703], [5.573, 1.528, 23.179], [4.632, 1.757, 19.546], [0.517, 8.511, 25.32], [4.348, 6.768, 24.845], [5.524, 4.918, 23.173], [0.325, 8.493, 23.122], [2.943, 1.535, 23.142], [6.934, 1.572, 21.429], [3.577, 8.41, 17.044], [9.223, 10.253, 22.679], [0.517, 1.512, 25.32], [7.208, 1.514, 26.851], [5.489, 3.274, 21.135], [1.851, 8.7, 19.204], [1.526, 1.391, 21.612], [4.158, 3.142, 22.689], [1.953, 8.513, 26.851], [1.394, 9.997, 16.76], [6.876, 6.765, 25.041], [1.63, 10.263, 25.034], [1.411, 5.207, 21.476], [8.276, 1.559, 23.031], [8.232, 8.462, 22.844], [9.646, 5.018, 26.797], [9.418, 3.277, 22.725], [9.647, 8.514, 26.792], [8.353, 6.764, 26.424], [4.347, 3.271, 24.846], [9.6, 6.766, 24.835], [7.205, 5.015, 26.854], [3.098, 3.261, 26.43], [8.353, 10.264, 26.421], [5.764, 1.515, 25.329], [9.603, 10.266, 24.835], [3.099, 10.261, 26.427], [2.59, 7.092, 21.658], [6.766, 4.923, 21.386], [2.616, 9.983, 21.64], [4.294, 6.624, 22.657], [3.099, 6.761, 26.43], [5.765, 8.516, 25.329], [4.232, 10.405, 22.744], [4.491, 3.3, 18.1], [0.261, 5.106, 23.168], [1.211, 8.569, 21.262], [6.481, 9.771, 17.619], [9.179, 7.856, 14.107], [6.79, 3.832, 16.463], [0.798, 3.207, 18.709], [8.572, 2.672, 14.558], [5.383, 1.177, 15.866], [3.595, 0.352, 18.395], [6.556, 1.723, 19.352], [6.625, 10.49, 16.068], [7.955, 10.428, 21.086], [5.087, 5.836, 17.178], [2.388, 7.046, 11.35], [9.48, 8.642, 19.205], [8.116, 6.534, 20.669], [5.14, 0.344, 20.995], [4.642, 4.99, 14.27], [6.58, 8.578, 21.171], [0.339, 9.022, 14.589], [2.599, 9.502, 17.844], [1.28, 3.177, 17.101], [0.503, 3.288, 21.381], [8.1, 3.272, 21.173], [9.957, 6.038, 18.353], [8.337, 0.296, 18.788], [8.829, 7.061, 19.072], [8.207, 5.119, 22.858], [5.902, 5.129, 13.137], [5.263, 5.6, 11.649], [6.606, 3.585, 13.037], [7.815, 1.049, 12.273], [1.614, 4.617, 19.457], [6.479, 9.323, 14.862], [1.222, 1.632, 19.351], [4.51, 2.55, 14.378], [7.154, 6.292, 13.634], [5.807, 4.428, 17.716]]}, "structure_after_r2SCAN": {"cell_angstrom": [10.5, 10.5, 32.0], "elements": "O Si O O Si Si O O O O O Si O Si O Si O O Si O O O O Si Si O Si O Si O Si O O O Si Si O O Si O O O Si O Si O Si Si Si O O O Si Si O O O Si O O O O O O O Si O O O O O O O O O Hf Hf O O O O O O O O Hf O O O O O O O Hf O O O O O O Hf Hf O O O O Hf O Hf Hf O O O Hf Hf O O O O Hf O O O Hf O Hf O O O Hf Hf Hf O Hf O Hf O Hf Hf Hf Hf O O Hf O O O Tc Na O O O Tc O O Na O O O O Na Na Tc O O O O Na Tc O Tc O O O O O O Na O Tc", "tags": "100000110010011000101101101111001010101110010001001100001110001000001010212211122222122112221212211112211111122111121221112122222222221111221111111111111111111111111111111111111111", "positions_angstrom": [[8.407, 9.365, 9.567], [5.124, 1.172, 6.168], [5.323, 3.706, 8.506], [8.865, 1.651, 5.871], [7.66, 2.62, 6.39], [10.136, 1.412, 6.841], [8.51, 0.842, 15.554], [3.748, 0.648, 10.234], [8.237, 4.099, 6.137], [4.528, 6.225, 8.512], [1.477, 8.405, 12.623], [8.641, 9.618, 7.998], [7.549, 8.554, 5.146], [3.563, 1.236, 11.736], [3.099, 2.809, 11.845], [0.167, 6.698, 8.532], [8.772, 8.165, 7.296], [3.753, 8.69, 8.973], [2.907, 10.048, 9.364], [9.89, 0.076, 7.719], [9.417, 1.588, 10.212], [5.057, 1.222, 12.446], [0.75, 8.021, 7.736], [8.437, 6.975, 12.906], [10.239, 5.35, 11.028], [2.434, 0.303, 8.031], [7.251, 8.714, 10.502], [7.952, 7.828, 11.619], [2.191, 3.695, 10.819], [3.259, 4.44, 9.875], [5.025, 7.752, 8.556], [9.002, 6.321, 5.327], [6.254, 1.834, 10.218], [10.246, 2.674, 7.869], [1.295, 9.788, 11.909], [6.013, 2.256, 8.703], [10.309, 10.452, 12.069], [3.163, 4.462, 7.108], [10.226, 2.775, 9.503], [1.273, 4.895, 11.471], [6.333, 9.867, 11.149], [3.552, 1.296, 5.788], [1.809, 5.321, 6.806], [2.443, 0.37, 12.49], [9.44, 5.14, 6.356], [1.423, 5.681, 8.359], [2.34, 0.419, 6.422], [9.477, 1.363, 11.858], [8.935, 7.883, 5.687], [7.305, 10.165, 7.273], [1.667, 9.61, 10.294], [10.097, 2.572, 12.622], [4.047, 4.688, 8.5], [1.264, 8.144, 6.186], [5.156, 1.198, 7.806], [0.493, 4.634, 6.086], [6.236, 7.825, 9.612], [6.431, 0.925, 11.549], [1.298, 2.692, 9.94], [9.471, 5.82, 7.833], [0.996, 1.225, 6.016], [10.416, 8.448, 5.283], [9.28, 5.696, 12.272], [2.024, 6.709, 5.94], [6.22, 2.295, 5.678], [6.49, 9.203, 6.225], [7.465, 2.416, 7.994], [5.609, 8.139, 7.08], [10.413, 6.748, 10.13], [2.268, 9.375, 5.899], [9.666, 4.212, 10.032], [5.518, 10.246, 5.49], [5.069, 4.852, 25.516], [6.148, 6.301, 19.848], [7.553, 10.1, 23.749], [9.028, 3.101, 25.136], [9.965, 6.674, 21.474], [5.712, 8.371, 21.759], [3.719, 4.628, 21.27], [2.303, 3.097, 23.75], [5.071, 8.349, 25.513], [7.55, 3.102, 23.753], [10.276, 3.109, 23.548], [5.071, 1.35, 25.514], [0.77, 6.578, 19.79], [6.438, 4.852, 24.043], [5.029, 10.103, 23.556], [7.501, 4.713, 17.954], [3.868, 2.267, 19.511], [2.304, 6.597, 23.752], [2.629, 1.345, 25.564], [10.323, 1.353, 25.502], [0.833, 10.194, 19.899], [1.19, 4.848, 24.035], [8.309, 7.212, 16.927], [7.883, 8.352, 25.564], [2.628, 4.845, 25.565], [0.944, 1.34, 21.91], [10.411, 3.221, 16.968], [6.256, 1.364, 21.895], [5.391, 1.648, 18.155], [1.193, 8.347, 24.033], [5.025, 6.603, 23.558], [6.202, 4.751, 21.896], [0.991, 8.322, 21.823], [3.63, 1.366, 21.83], [7.617, 1.415, 20.162], [4.147, 8.518, 15.613], [9.907, 10.09, 21.406], [1.194, 1.347, 24.032], [7.884, 1.35, 25.563], [6.192, 3.118, 19.838], [2.621, 8.154, 17.942], [2.223, 1.229, 20.314], [4.844, 2.964, 21.372], [2.629, 8.349, 25.564], [1.754, 9.867, 15.89], [7.552, 6.6, 23.754], [2.306, 10.098, 23.747], [2.09, 5.032, 20.209], [8.962, 1.398, 21.759], [8.907, 8.307, 21.581], [10.322, 4.853, 25.509], [10.11, 3.109, 21.448], [10.324, 8.349, 25.504], [9.029, 6.599, 25.137], [5.024, 3.106, 23.558], [10.276, 6.602, 23.548], [7.882, 4.85, 25.566], [3.774, 3.096, 25.142], [9.03, 10.099, 25.134], [6.441, 1.35, 24.042], [10.279, 10.101, 23.548], [3.776, 10.097, 25.14], [3.233, 6.924, 20.441], [7.458, 4.765, 20.171], [3.29, 9.79, 20.341], [4.963, 6.462, 21.37], [3.775, 6.597, 25.142], [6.442, 8.351, 24.042], [4.918, 10.236, 21.424], [5.062, 3.581, 17.178], [0.96, 4.957, 21.885], [1.868, 8.394, 19.968], [7.006, 9.541, 17.074], [9.036, 7.636, 14.158], [7.111, 4.12, 15.275], [1.553, 3.049, 17.293], [8.94, 3.09, 14.338], [5.668, 1.314, 16.049], [3.952, 0.098, 17.504], [7.321, 1.58, 18.077], [6.961, 10.607, 15.756], [8.63, 10.26, 19.83], [5.687, 6.194, 16.455], [2.494, 7.005, 11.244], [10.379, 8.487, 18.099], [8.806, 6.42, 19.5], [5.81, 0.257, 19.687], [4.592, 4.735, 14.119], [7.219, 8.428, 19.761], [0.412, 8.483, 14.493], [3.131, 9.288, 16.71], [2.338, 2.915, 15.799], [1.19, 3.129, 20.119], [8.798, 3.123, 19.903], [10.616, 5.891, 17.111], [9.41, 0.279, 17.725], [9.609, 6.95, 17.94], [8.899, 4.943, 21.632], [5.613, 5.25, 12.834], [4.684, 6.085, 11.679], [6.351, 3.899, 12.14], [7.849, 1.182, 12.278], [2.24, 4.441, 18.129], [6.58, 9.747, 14.376], [1.717, 1.512, 18.073], [4.23, 2.438, 14.553], [6.932, 6.304, 13.408], [6.34, 4.679, 16.688]]}, "run_times": ["melt and quench of 2 cells with the learned potential PET-MAD, 64 runs (180 atoms): 3,535 to 6,091 s each on 4 vCPUs (AMD EPYC).", "r²SCAN relaxation, 128 runs (180 atoms): 208 to 1,401 s each on 16 vCPUs (AMD EPYC, Intel Xeon).", "HSE06 single point (180 atoms): 2,008 s on 16 vCPUs (AMD EPYC)."]}